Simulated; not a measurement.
{"formula": "GeSi3", "space_group": "P-4m2", "property": "doping limits", "method": {"name": "r²SCAN supercells of the charged native defects, at one k-point, corrected for their size, and set against HSE06's band edges, with the energies of some that come near setting a limit from a larger supercell of 96 atoms", "program": "VASP 6.6.1, with our DFT code for the band edges and the permittivity, and pydefect 0.10.1 for the correction", "known_error": "Where two crystals' limits differed by 0.75 eV or more, the one with the lower value had reached the higher measured carrier density in 26 of 26 p-type pairs, mostly against three oxides, and 36 of 47 n-type ones, and in wide gaps the limits can be too hopeful by 0.7 eV or more."}, "notes": ["A limit is the Fermi level at which the first of these native defects costs nothing, and says nothing of whether a dopant dissolves or is shallow."], "structure": {"cell": {"a": 3.885, "c": 5.493}, "sites": [["Ge", "1a", 0, 0, 0], ["Si", "1c", 0.5, 0.5, 0.5], ["Si", "2g", 0, 0.5, 0.2549]], "relaxed_in": "r²SCAN", "starting_structure": "an ordered model of a disordered alloy, made by putting other elements into a structure from the Materials Project or the Crystallography Open Database and relaxing it with the learned potential PET-OMat"}, "values": {"host_band_gap_eV": 0.93, "p_type_limit_above_valence_band_eV": -1.46, "n_type_limit_below_conduction_band_eV": -1.19, "growth_for_these_limits": "the only one that competing phases leave"}, "ground_state": {"method": "r²SCAN", "program": "our DFT code", "energy_above_hull_meV_per_atom": 8, "magnetic_order": "none"}, "notes_on_the_results": {"notes": ["The limits are from vacancies of Ge and Si; interstitial Ge and Si; the antisites Ge on Si and Si on Ge. Net charges are in brackets, with any spin. The elements' usual charges are no guide here, so each is taken with its electrons paired at growing charges of both signs, up to one that is too great for it, and beyond 4 only as far as its ions' full charges lead. Unpaired electrons are tried where one of those states has a level for them. A listed state needn't be the defect's stable one anywhere in the gap, and at a high charge may include carriers that the host traps beside it. A defect that rebuilds its bonds in a way that wasn't calculated may cost less, which would make a limit too hopeful. The supercell has 48 atoms, and its images lie 10.3 Å apart. There, at one mean-value k-point, away from Γ, VASP relaxed 118 defect structures with PBEsol, and then, with r²SCAN, each defect's best at each charge that it held. A relaxation stops, often at its first step in the second functional, once it is predicted to gain under 4 meV more in the first or 8 meV in the second, and that gain is counted. One that runs out of steps may have up to 50 meV left. The size correction (after Kumagai and Oba) uses a static permittivity of 12.3.", "Aligned by the mean electrostatic potential, HSE06's valence-band top lies 0.23 eV below r²SCAN's, and its conduction-band bottom 0.12 eV above r²SCAN's, whose gap is 0.57 eV with the supercell's settings. The chemical potentials are bounded by the crystal's competing phases, calculated in our DFT code with r²SCAN at 0 K. Any lower form of its own formula is ignored. These energies put the crystal 8 meV per atom above its competing phases of other formulas, which is within the functional's error, so it is taken as level with them, which narrows the chemical potentials' range or fixes them.", "With r²SCAN, VASP also relaxed the defects that come within 0.2 eV of setting a limit in a larger supercell, of 96 atoms whose images lie 13.5 Å apart, and corrected them likewise. That changed their energies by +0.05 eV for interstitial Si (2+), +0.04 eV for interstitial Ge (2+), −0.26 eV for the Si vacancy (4−), +0.01 eV for the Si vacancy (3−, spin 1/2) and −0.32 eV for the Ge vacancy (4−). The results include those changes, while the structures and the other defects' energies are the first cell's. The first cell alone gave a p-type limit of −1.43 eV and an n-type limit of −1.26 eV. In our tests, doubling the cell once more moved such defects' pinning levels by 0.03 eV on average, either way, and by 0.16 at most.", "p-type limit: −1.46 eV, counted from the valence-band top into the gap, and so inside the band. Only with the Fermi level there would interstitial Si (2+) cost nothing. This is with chemical potentials, counted from the elements at 0 K, of 0.00 eV for Ge and 0.00 eV for Si, in equilibrium with elemental Ge and elemental Si.", "In that growth, with the Fermi level at the valence-band top, the formation energies, in the order in which the donors would pin it, are 2.91 eV for interstitial Si (2+), 2.99 eV for interstitial Ge (2+), 4.24 eV for the Ge vacancy (2+), 4.31 eV for the Si vacancy (2+), 3.44 eV for the Si vacancy (+, spin 1/2) and 4.02 eV for the Ge vacancy (+, spin 1/2). Where a defect costs more at a greater charge, by these energies it never takes that charge with the Fermi level in the gap. Interstitial Si (2+) has 8 Si at 2.45 to 2.79 Å and 2 Ge at 2.83 Å.", "n-type limit: −1.19 eV, counted from the conduction-band bottom into the gap, and so inside the band. Only with the Fermi level there would the Si vacancy (4−) cost nothing. This is in the same growth.", "In that growth, with the Fermi level at the conduction-band bottom, the formation energies, in the order in which the acceptors would pin it, are 4.77 eV for the Si vacancy (4−), 3.85 eV for the Si vacancy (3−, spin 1/2), 5.18 eV for the Ge vacancy (4−), 4.40 eV for the Ge vacancy (3−, spin 1/2), 3.28 eV for the Si vacancy (2−), 3.65 eV for the Ge vacancy (2−), 8.22 eV for interstitial Ge (4−), 6.35 eV for interstitial Si (3−, spin 1/2), 4.53 eV for interstitial Si (2−), 6.93 eV for interstitial Ge (3−, spin 1/2), 4.79 eV for interstitial Ge (2−), 3.16 eV for the Si vacancy (−, spin 1/2), 3.43 eV for the Ge vacancy (−, spin 1/2), 4.23 eV for interstitial Si (−, spin 1/2) and 4.31 eV for interstitial Ge (−, spin 1/2). Where a defect costs more at a greater charge, by these energies it never takes that charge with the Fermi level in the gap. Around the Si vacancy (4−), its 2 nearest Si (at first 2.36 Å away) move about 0.35 Å inwards, and its 2 nearest Ge (at first 2.39 Å away) move about 0.4 Å inwards.", "The Ge vacancy (4+), the Ge vacancy (3+), the Si vacancy (4+), the Si vacancy (3+), interstitial Ge (4+), interstitial Ge (3+), interstitial Si (4+), interstitial Si (3+), Ge on Si (2+), Ge on Si (+), Si on Ge (2+) and Si on Ge (+) are left out, since each doesn't hold that charge here, and takes electrons from the valence band or from distant atoms. Interstitial Si (4−), Ge on Si (2−), Ge on Si (−), Si on Ge (2−) and Si on Ge (−) are left out, since each doesn't hold that charge here, and gives electrons to the conduction band or to distant atoms. Whether a defect holds a charge was tested only in PBEsol or r²SCAN, so a state that is left out might be held with the Fermi level between r²SCAN's band edge and HSE06's. Both limits lie beyond r²SCAN's own band edges, so such a state could pin the Fermi level sooner. A hole or an electron in a wide orbital that is made of a band's own states is taken to move with that band's edge from r²SCAN to HSE06. The formation energies above include that change, which is 0.47 eV for the Ge vacancy (2+), 0.47 eV for the Ge vacancy (+, spin 1/2), 0.93 eV for the Si vacancy (2+), 0.23 eV for the Si vacancy (+, spin 1/2), 0.24 eV for the Ge vacancy (4−), 0.12 eV for the Ge vacancy (3−, spin 1/2), 0.24 eV for the Si vacancy (4−), 0.12 eV for the Si vacancy (3−, spin 1/2), 0.24 eV for interstitial Ge (2−), 0.73 eV for interstitial Ge (4−), 0.12 eV for interstitial Ge (−, spin 1/2), 0.61 eV for interstitial Ge (3−, spin 1/2) and 0.37 eV for interstitial Si (3−, spin 1/2). Far inside a band, a charge state that wasn't calculated can form first. So may one that the defect doesn't hold at the band's edge. Such a limit can therefore be too hopeful, by up to about 1 eV.", "The remaining notes are on the crystal's structure and ground state.", "At its size, the gap in r²SCAN is typically 20 to 40% too narrow, by our tests, and can be under half the real one."]}, "run_times": {"this_property": ["Our DFT code, r²SCAN single point (4 atoms, 108 k-points): 3 s on 4 vCPUs (AMD EPYC).", "Our DFT code, HSE06 single point with band energies (4 atoms, 245 k-points, bands at 4 k-points): 32 s on 16 vCPUs (AMD EPYC).", "Our DFT code, r²SCAN single point with band energies (4 atoms, 216 k-points, bands at 4 k-points): 5 s on 4 vCPUs (AMD EPYC).", "Our DFT code, r²SCAN DFPT Γ-point phonons, permittivity and Born charges with their ground state (4 atoms, 256 k-points, 1,372-point k-mesh for the density and further k-points of its own for the field's response): 28 s on 4 vCPUs (AMD EPYC).", "pydefect, finite-size charge corrections, 148 runs: 1 to 4 s each on 4 vCPUs (AMD EPYC), summing to 5.0 min.", "Its runs, timed or not, include those on the perfect crystal, and any on an element, but not those behind its hull of competing phases."]}}